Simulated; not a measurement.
{"what": "The passage of one Mo atom through monolayer InSe with one Se vacancy in the upper face.", "series": ["Metals through monolayer InSe with one Se vacancy in the upper face (the metal changes)", "Mo through openings in monolayer InSe (the opening changes)", "Mo through sheets with one chalcogen vacancy in the upper face (the sheet changes)"], "method": "Plane-wave PAW DFT in our DFT code, with a smooth cutoff about 450 eV, Gaussian smearing of 0.01 eV, a dipole correction and a search for lower electronic states at each minimum and top. Structures, and every value that names no other method, are from r²SCAN+rVV10 on Γ alone, at its own lattice constant. The values of HSE06+rVV10, rev-vdW-DF2, RPBE are single points at those structures, and not their own minima or saddles. HSE06's rVV10 has our DFT code's own fitted damping. RPBE has no dispersion. Each value under energies includes the change that r²SCAN+rVV10 gave on a Γ-centred 3×3 k-mesh. The periodic cell is neutral, with one guest, and the sheet free-standing, with no substrate, metal film or field. Energies are static, with no zero-point or thermal terms, and with collinear spin and no spin–orbit coupling.", "search": "The learned potential PET-MAD-S 1.6 proposed the structures: it dropped the atom on up to ten spots of each face (or of one, where they're alike) and put it at 16 random places in the sheet, all within 2.9 Å of the defect's middle, and relaxed 8 ways through, of which 1 had its minima relaxed in DFT. The minima and tops given here were then relaxed in r²SCAN+rVV10, with every atom free and the cell fixed, the tops by a climbing elastic band. The atom was also dropped into the widest channel in r²SCAN+rVV10 itself. The path is the lowest over all those hops, which may be joined through copies by symmetry. Hops that looked far lower than the highest weren't climbed. No path was tried on which the atom stays behind in place of one of the sheet's, so a lower route may exist.", "lab_check": "The barriers are unchecked, as we found no measured one for a metal's passage through a known opening. Against related measurements, mostly on supported sheets or bulk crystals, r²SCAN+rVV10 missed two of our marks. Taking a top under the free atom's energy plus 0.3 eV as passable, it gave 4 of 5 reported outcomes (3 of them inferred with DFT's help), but not the only one that was blocked, Au at bilayer silica. For K on graphene it gave a binding 46% (0.46 eV) stronger, and a height just over 7% lower, than those on graphite, against marks of 25% and 7%. It met our marks on 6 bond lengths in graphene's holes (1.2% off on average; 4 are EXAFS fits of N-doped carbon powders) and on adatoms' sites and magnetism (5 of 6 right, but not Co's site).", "known_errors": "The search can miss a lower path or minimum. A second one, with other random starts and twice the effort, moved 5 of 58 random cases' barriers by over 0.1 eV: one down by 0.4 eV (53%), and four up by 8 to 14%. Another learned potential led DFT to a barrier over 0.1 eV lower in 2 of 27 (by 4 to 5%), and to such a deeper minimum in 1 of 28 (by 7% of its binding). Cells about twice as large moved 10 barriers by 0.05 eV on average (1.5% of their mean, but 45% of the smallest), and their binding energies by up to 7%, though the cases that depend most on the k-mesh weren't among them. In 4 cases VASP, on the same structures, differed by up to 0.02 eV in the barrier (at most 8%) and up to 0.13 eV in the binding energy (29% of that one).", "definitions": "A minimum counts if the guest has pulled none of the sheet's atoms from its place and lies within 3.7 Å of the defect's axis, or else only where no other was found. A landing is the lowest such one that an atom dropped from that side relaxed into, which can lie within the sheet, or at which the proposed paths stopped at over 3.2 Å from the middle on that side, if the way from there has the same top. A barrier is the path's top over that landing, so it leaves out the energy to get away again afterwards. The binding energy is the free atom's and the empty sheet's, less that of the deepest minimum that counts, which needn't lie on the path. A height is over the sheet's middle plane, as that lies about the atom. The solid metal is bcc Mo. An atom is out of its place if it has lost over half of its bonds or, except at a landing, if the guest has taken its site. Such exchanges weren't searched for, and can lie much deeper.", "empty_sheet": {"cell": "In32Se31", "unstrained_lattice_constant_A": 4.007, "faces_are_alike": false, "widest_straight_channel_radius_to_the_nuclei_A": 2.16, "cell_moment_muB": {"r²SCAN+rVV10": 0.0, "HSE06+rVV10": 0.0, "rev-vdW-DF2": 0.0, "RPBE": 0.0}, "highest_filled_and_lowest_empty_level_from_the_upper_vacuum_eV": {"r²SCAN+rVV10": [-5.92, -4.2], "HSE06+rVV10": [-6.11, -4.07]}, "about": "This is the lowest form that was found from starts near the plain cut. One whose atoms have hopped to other sites could be lower.", "largest_move_as_the_opening_relaxed_A": 0.35}, "free_atom_moment_muB": {"r²SCAN+rVV10": 6.0, "HSE06+rVV10": 6.0, "rev-vdW-DF2": 6.0, "RPBE": 6.0}, "outcome": "A trap lies on the path, out of which the atom has to climb about 3.0 eV in r²SCAN+rVV10, more than the barrier from above. On the way from below the atom meets a trap, out of which it has to climb about 2.6 eV in r²SCAN+rVV10, more than the barrier from that side. The highest hop stays outside the sheet, on one face, so the crossing itself is easier than the barrier. In r²SCAN+rVV10 the opening holds the atom 3.5 eV more tightly than the perfect sheet does, so getting away costs more than passing.", "energies": {"barrier_from_above_eV": {"r²SCAN+rVV10": 1.17, "HSE06+rVV10": 1.16, "rev-vdW-DF2": 1.08, "RPBE": 1.02}, "barrier_from_below_eV": {"r²SCAN+rVV10": 0.14, "HSE06+rVV10": 0.14, "rev-vdW-DF2": 0.08, "RPBE": 0.15}, "binding_energy_eV": {"r²SCAN+rVV10": 4.34, "HSE06+rVV10": 4.49, "rev-vdW-DF2": 4.84, "RPBE": 3.9}, "top_over_the_free_atom_eV": {"r²SCAN+rVV10": -1.33, "HSE06+rVV10": -1.45, "rev-vdW-DF2": -1.63, "RPBE": -0.89}, "top_over_the_deepest_minimum_eV": {"r²SCAN+rVV10": 3.01, "HSE06+rVV10": 3.04, "rev-vdW-DF2": 3.21, "RPBE": 3.0}, "deepest_minimum_over_the_solid_metal_eV": {"r²SCAN+rVV10": 1.65}, "top_over_the_solid_metal_eV": {"r²SCAN+rVV10": 4.66}, "deepest_minimum_over_an_adatom_on_the_perfect_sheet_eV": {"r²SCAN+rVV10": -3.46, "HSE06+rVV10": -3.51, "rev-vdW-DF2": -3.57, "RPBE": -3.27}, "top_over_an_adatom_on_the_perfect_sheet_eV": {"r²SCAN+rVV10": -0.45, "HSE06+rVV10": -0.47, "rev-vdW-DF2": -0.36, "RPBE": -0.27}}, "agreement": {"barrier_from_above": "The 4 functionals span 0.15 eV (13% of r²SCAN+rVV10's value), and agree on the sign.", "binding_energy": "The 4 functionals span 0.94 eV (22% of r²SCAN+rVV10's value), and agree on the sign.", "top_over_the_free_atom": "The 4 functionals span 0.74 eV (56% of r²SCAN+rVV10's value), and agree on the sign."}, "landing_from_above": {"height_A": 2.84, "nearest_neighbours_A": {"Se": [2.73, 2.73], "In": [2.74, 2.74, 3.1]}, "guest_hirshfeld_moment_muB": 3.48, "guest_bader_charge_e": 0.45, "largest_move_of_a_sheet_atom_A": 0.54, "cell_moment_muB": {"r²SCAN+rVV10": 4.0, "HSE06+rVV10": 4.0, "rev-vdW-DF2": 4.0, "RPBE": 4.0}, "highest_filled_and_lowest_empty_level_from_the_upper_vacuum_eV": {"r²SCAN+rVV10": [-5.5, -4.49], "HSE06+rVV10": [-5.65, -4.29]}}, "landing_from_below": {"height_A": -4.14, "nearest_neighbours_A": {"Se": [2.64, 2.69, 2.75]}, "guest_hirshfeld_moment_muB": 4.27, "guest_bader_charge_e": 0.71, "largest_move_of_a_sheet_atom_A": 0.38, "cell_moment_muB": {"r²SCAN+rVV10": 4.0, "HSE06+rVV10": 4.0, "rev-vdW-DF2": 4.0, "RPBE": 4.0}, "highest_filled_and_lowest_empty_level_from_the_upper_vacuum_eV": {"r²SCAN+rVV10": [-5.0, -4.52], "HSE06+rVV10": [-5.11, -4.44]}}, "deepest_minimum": {"height_A": 0.01, "nearest_neighbours_A": {"In": [2.68, 2.68, 2.68, 2.77, 2.77, 2.77], "Se": [2.82]}, "guest_hirshfeld_moment_muB": 1.6, "guest_bader_charge_e": 0.14, "largest_move_of_a_sheet_atom_A": 0.23, "cell_moment_muB": {"r²SCAN+rVV10": 2.0, "HSE06+rVV10": 2.0, "rev-vdW-DF2": 2.0, "RPBE": 2.0}, "highest_filled_and_lowest_empty_level_from_the_upper_vacuum_eV": {"r²SCAN+rVV10": [-5.65, -4.33], "HSE06+rVV10": [-5.99, -4.04]}}, "top_of_the_path": {"height_A": -3.7, "nearest_neighbours_A": {"Se": [2.56, 2.58, 2.79], "In": [2.96]}, "guest_hirshfeld_moment_muB": 3.99, "guest_bader_charge_e": 0.69, "largest_move_of_a_sheet_atom_A": 0.32, "cell_moment_muB": {"r²SCAN+rVV10": 4.0, "HSE06+rVV10": 4.0, "rev-vdW-DF2": 4.0, "RPBE": 4.0}, "highest_filled_and_lowest_empty_level_from_the_upper_vacuum_eV": {"r²SCAN+rVV10": [-5.0, -4.56], "HSE06+rVV10": [-5.1, -4.46]}, "energy_of_bending_the_sheet_alone_eV": 0.87}, "path": {"about": "From above to below, in r²SCAN+rVV10, without the finer mesh. Energies count from the landing from above, and the images' include the smearing's entropy.", "steps": [{"minimum_eV": 0.0, "height_A": 2.84, "nearest_neighbours_A": {"Se": [2.73, 2.73], "In": [2.74, 2.74, 3.1]}}, {"hop": "climbed", "top_eV": 0.82, "images_height_A": [2.84, 3.03, 2.99, 2.67, 2.09, 1.69, 1.18, 1.13, 0.77], "images_eV": [0.0, 0.33, 0.28, 0.51, 0.82, 0.6, 0.3, -0.12, -0.14], "images_cell_moment_muB": [4.0, 4.0, 2.0, 2.0, 2.0, 0.0, 0.0, 0.0, 0.0], "its_dips_relaxed": [{"minimum_eV": 0.0, "height_A": 2.84, "nearest_neighbours_A": {"Se": [2.73, 2.73], "In": [2.74, 2.74, 3.1]}}]}, {"minimum_eV": -0.14, "height_A": 0.77, "nearest_neighbours_A": {"In": [2.6, 2.6, 2.72, 2.84, 2.84, 2.98]}}, {"hop": "climbed", "top_eV": 0.55, "images_height_A": [0.77, 1.1, 0.69, 0.22, 0.34, 0.07, -0.2, -0.1, 0.01], "images_eV": [-0.14, -0.11, 0.29, 0.33, 0.28, 0.4, 0.55, -0.16, -1.8], "images_cell_moment_muB": [0.0, 0.0, 0.0, 0.0, 0.0, 0.0, 0.0, 2.0, 2.0], "its_dips_relaxed": [{"minimum_eV": 0.13, "height_A": 0.4, "nearest_neighbours_A": {"In": [2.57, 2.71, 2.74, 2.91], "Se": [2.73, 2.75]}}]}, {"minimum_eV": -1.8, "height_A": 0.01, "nearest_neighbours_A": {"In": [2.68, 2.68, 2.68, 2.77, 2.77, 2.77], "Se": [2.82]}}, {"hop": "climbed", "top_eV": 0.79, "images_height_A": [0.01, -0.07, -0.22, -0.61, -0.98, -1.59, -1.69, -1.67, -1.8], "images_eV": [-1.8, -0.97, 0.21, 0.5, 0.38, 0.66, 0.74, 0.79, 0.58], "images_cell_moment_muB": [2.0, 2.0, 2.0, 0.0, 2.0, 2.0, 2.0, 0.0, 0.0], "its_dips_relaxed": [{"minimum_eV": 0.17, "height_A": -0.8, "nearest_neighbours_A": {"In": [2.66, 2.67, 2.69, 2.77, 2.96, 2.99], "Se": [2.94]}}]}, {"minimum_eV": 0.58, "height_A": -1.8, "nearest_neighbours_A": {"Se": [2.24, 2.71, 2.8], "In": [2.65, 2.74, 2.93, 2.99]}}, {"hop": "climbed", "top_eV": 0.82, "images_height_A": [-1.8, -2.41, -2.72, -2.97, -2.95], "images_eV": [0.58, 0.82, 0.5, 0.48, 0.3], "images_cell_moment_muB": [0.0, 0.0, 0.0, 2.0, 2.0]}, {"minimum_eV": 0.3, "height_A": -2.95, "nearest_neighbours_A": {"Se": [2.35, 2.67, 2.68], "In": [2.69, 2.69]}}, {"hop": "climbed", "top_eV": 1.21, "images_height_A": [-2.95, -2.88, -3.23, -3.7, -3.99, -4.13, -4.14], "images_eV": [0.3, 0.59, 0.79, 1.21, 1.14, 1.12, 1.1], "images_cell_moment_muB": [2.0, 2.0, 4.0, 4.0, 4.0, 4.0, 4.0]}, {"minimum_eV": 1.1, "height_A": -4.14, "nearest_neighbours_A": {"Se": [2.64, 2.69, 2.75]}}], "crosses_this_far_from_the_axis_A": 0.0}, "structures": {"about": "Cartesian positions in Å, from r²SCAN+rVV10, of the guest and of 24 of the sheet's atoms about its way.", "cell": [[16.03, 0.0, 0.0], [-8.015, 13.882, 0.0], [0.0, 0.0, 19.0]], "empty": ["In -1.70 0.98 1.35", "In -1.94 1.12 -1.46", "Se 0.00 0.00 -2.88", "In -3.98 4.58 1.42", "Se -1.94 3.34 2.62", "Se -2.00 3.47 -2.66", "In 0.00 -1.97 1.35", "In 0.00 -2.24 -1.46", "Se 1.92 -3.35 2.62", "Se 2.01 -3.47 -2.66", "In 1.70 0.98 1.35", "In 1.94 1.12 -1.46", "Se 3.86 0.01 2.62", "Se 4.01 0.00 -2.66", "In 0.00 4.62 1.38", "In 0.00 4.64 -1.40", "Se 1.94 3.34 2.62", "Se 2.00 3.47 -2.66", "Se -3.86 0.01 2.62", "Se -4.01 0.00 -2.66", "In -4.00 -2.31 1.38", "In -4.02 -2.32 -1.40", "Se -1.92 -3.35 2.62", "Se -2.01 -3.47 -2.66"], "landing_from_above": ["Mo 0.00 1.36 2.74", "In -2.20 0.84 1.18", "In -2.08 1.12 -1.59", "Se 0.00 0.02 -2.78", "In -4.03 4.59 1.41", "Se -1.95 3.27 2.66", "Se -2.03 3.50 -2.73", "In 0.00 -1.53 1.63", "In 0.00 -2.16 -1.17", "Se 1.93 -3.27 2.64", "Se 1.95 -3.40 -2.54", "In 2.20 0.85 1.18", "In 2.08 1.12 -1.59", "Se 4.15 -0.03 2.68", "Se 4.10 -0.06 -2.81", "In 0.00 4.54 1.35", "In 0.00 4.57 -1.43", "Se 1.95 3.27 2.66", "Se 2.03 3.50 -2.73", "Se -4.15 -0.03 2.68", "Se -4.10 -0.06 -2.81", "In -4.06 -2.34 1.40", "In -4.04 -2.30 -1.39", "Se -1.93 -3.27 2.64", "Se -1.95 -3.40 -2.54"], "landing_from_below": ["Mo 0.08 2.24 -4.05", "In -1.64 1.21 1.53", "In -2.06 1.10 -1.29", "Se -0.07 -0.03 -2.72", "In -4.01 4.63 1.39", "Se -2.04 3.55 2.76", "Se -1.95 3.45 -2.63", "In 0.23 -2.05 1.39", "In 0.01 -2.47 -1.44", "Se 2.05 -3.52 2.68", "Se 2.06 -3.51 -2.78", "In 1.41 0.81 1.53", "In 1.94 1.03 -1.23", "Se 3.82 0.00 2.63", "Se 3.94 0.00 -2.64", "In -0.01 4.67 1.54", "In -0.03 4.70 -1.24", "Se 1.94 3.32 2.64", "Se 1.95 3.43 -2.52", "Se -3.84 0.06 2.61", "Se -4.03 0.01 -2.72", "In -3.90 -2.25 1.33", "In -3.99 -2.31 -1.46", "Se -1.85 -3.34 2.55", "Se -2.04 -3.51 -2.78"], "deepest_minimum": ["Mo 0.00 0.00 -0.13", "In -1.81 1.05 1.55", "In -2.04 1.17 -1.59", "Se 0.00 0.00 -2.95", "In -4.00 4.60 1.41", "Se -2.00 3.44 2.70", "Se -2.03 3.54 -2.73", "In 0.00 -2.09 1.55", "In 0.00 -2.35 -1.59", "Se 1.98 -3.45 2.70", "Se 2.05 -3.53 -2.73", "In 1.81 1.05 1.55", "In 2.04 1.17 -1.59", "Se 3.98 0.01 2.70", "Se 4.08 -0.01 -2.73", "In 0.00 4.58 1.41", "In 0.00 4.59 -1.39", "Se 2.00 3.44 2.70", "Se 2.03 3.53 -2.73", "Se -3.98 0.01 2.70", "Se -4.08 -0.01 -2.73", "In -3.97 -2.29 1.40", "In -3.98 -2.30 -1.39", "Se -1.98 -3.45 2.70", "Se -2.05 -3.53 -2.73"], "top_of_the_path": ["Mo -0.34 2.12 -3.70", "In -1.61 1.21 1.39", "In -2.00 1.16 -1.45", "Se 0.12 -0.24 -2.83", "In -4.02 4.62 1.44", "Se -2.02 3.51 2.70", "Se -2.07 3.77 -2.73", "In 0.22 -2.03 1.48", "In -0.02 -2.50 -1.33", "Se 2.06 -3.51 2.73", "Se 2.03 -3.50 -2.70", "In 1.46 0.81 1.47", "In 1.96 0.99 -1.29", "Se 3.83 0.00 2.63", "Se 4.00 -0.02 -2.64", "In 0.00 4.68 1.48", "In -0.04 4.75 -1.30", "Se 1.91 3.30 2.62", "Se 1.89 3.40 -2.58", "Se -3.79 0.08 2.53", "Se -4.02 0.01 -2.75", "In -3.89 -2.26 1.33", "In -3.98 -2.30 -1.46", "Se -1.86 -3.36 2.60", "Se -2.02 -3.53 -2.75"]}, "run_times": ["relaxation with r²SCAN+rVV10 in our DFT code (4 atoms): 9 s on 8 vCPUs (AMD EPYC).", "starting structures, relaxed by the learned potential PET-MAD-S 1.6 (63 atoms): 28 s on 4 vCPUs (AMD EPYC).", "r²SCAN+rVV10 relaxations in our DFT code, with searches for lower electronic states, 32 runs (63 to 64 atoms): 47 to 1,209 s each on 16 vCPUs (AMD EPYC, Intel Xeon).", "a search for resting places and paths, by the learned potential PET-MAD-S 1.6 (64 atoms): 1,232 s on 8 vCPUs (AMD EPYC).", "r²SCAN+rVV10 climbing elastic band in our DFT code, with a search for lower electronic states at its top, 5 runs (64 atoms): 1,042 to 4,487 s each on 16 vCPUs (AMD EPYC, Intel Xeon).", "single points in our DFT code, with searches for lower electronic states, by r²SCAN+rVV10, rev-vdW-DF2, RPBE, 6 runs (1 to 64 atoms): 29 to 614 s each on 16 vCPUs (AMD EPYC).", "HSE06+rVV10 single point in our DFT code, started from r²SCAN+rVV10's, with searches for lower electronic states, 6 runs (1 to 64 atoms): 16 to 43 s each on one H200.", "single points in our DFT code, with searches for lower electronic states, by r²SCAN+rVV10 (63 atoms): 75 s on 16 vCPUs (AMD EPYC).", "r²SCAN+rVV10 relaxation of the solid metal in our DFT code (1 atoms): 9 s on 8 vCPUs (AMD EPYC)."]}